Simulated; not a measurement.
{"formula": "CaRuO3", "space_group": "Pnma", "property": "Bader charges", "method": {"name": "r²SCAN, with Bader's analysis of the density", "program": "our DFT code", "known_error": "In our tests on over 100 crystals, our DFT code's and VASP's mean charges of an element differed by 0.01 e in the median, and by about 0.3 e at most, in perchlorates, where our DFT code's match a calculation with all the electrons."}, "notes": ["A Bader charge is not an oxidation state: in a salt it's usually smaller, and in an alloy it also counts how the atoms share the space.", "Our own script averages the atoms' charges, and gives any maximum of the density on a bond between two like atoms of a non-metal or metalloid to those atoms.", "Electrons between the atoms, as in an electride, count as an atom's unless the density has a maximum there.", "The remaining notes are on the crystal's structure and ground state.", "Without a U, r²SCAN can turn an insulating oxide or halide with moments into a metal.", "r²SCAN can give a metal moments that are too large, or that the real one lacks, and can choose the wrong order."], "caution": "The crystal's structure or ground state is in some doubt; see the notes after the results.", "values": {"mean_charges_e": {"Ca": 1.6, "Ru": 1.83, "O": -1.14}, "mean_basin_volumes_Å3": {"Ca": 11.0, "Ru": 10.6, "O": 11.7}}, "structure": {"cell": {"a": 5.548, "b": 7.655, "c": 5.338}, "sites": [["Ca", "4c", 0.0599, 0.25, 0.4836], ["Ru", "4a", 0, 0, 0], ["O", "4c", 0.4735, 0.25, 0.5963], ["O", "8d", 0.2024, 0.5482, 0.6976]], "relaxed_in": "r²SCAN", "starting_structure": "a measured one from the Crystallography Open Database"}, "ground_state": {"method": "r²SCAN", "program": "our DFT code", "energy_above_hull_meV_per_atom": 0, "magnetic_order": "ferromagnetic"}, "notes_on_the_results": {"notes": ["The remaining notes are on the crystal's structure and ground state.", "The ground state leaves out spin–orbit coupling, which is strong on Ru, and can change or remove the moments, and with them the order and any gap."]}, "run_times": {"this_property": ["Our DFT code, r²SCAN single point with Bader charges (20 atoms, 448 k-points, spin-polarised): 28 s on 16 vCPUs (AMD EPYC)."]}}